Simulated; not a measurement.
{"formula": "Ag4InF7", "space_group": "P-1", "property": "Bader charges", "method": {"name": "r²SCAN, with Bader's analysis of the density", "program": "our DFT code", "known_error": "In our tests on over 100 crystals, our DFT code's and VASP's mean charges of an element differed by 0.01 e in the median, and by about 0.3 e at most, in perchlorates, where our DFT code's match a calculation with all the electrons."}, "notes": ["Sites are numbered by element in the order of the structure's list, and are given only where an element's atoms differ by 0.05 e or more.", "A Bader charge is not an oxidation state: in a salt it's usually smaller, and in an alloy it also counts how the atoms share the space.", "Our own script averages the atoms' charges, and gives any maximum of the density on a bond between two like atoms of a non-metal or metalloid to those atoms.", "The remaining notes are on the crystal's structure and ground state.", "r²SCAN puts Cu's and Ag's filled d levels too high, so such a compound's gap is typically 1 to 2 eV too narrow, and can close."], "caution": "The crystal's structure or ground state is in some doubt; see the notes after the results.", "structure": {"cell": {"a": 4.141, "b": 5.452, "c": 8.52, "alpha": 90.06, "beta": 97.98, "gamma": 114.43}, "sites": [["Ag", "2i", 0.3044, 0.6512, 0.7035], ["Ag", "2i", 0.52, 0.1956, 0.6236], ["In", "1a", 0, 0, 0], ["F", "1d", 0.5, 0, 0], ["F", "2i", -0.0067, 0.8282, 0.2185], ["F", "2i", 0.2355, 0.3676, 0.1292], ["F", "2i", -0.125, 0.702, 0.5402]], "relaxed_in": "r²SCAN", "starting_structure": "a calculated one from the Alexandria database"}, "values": {"mean_charges_e": {"Ag": 0.74, "In": 2.21, "F": -0.74}, "charges_of_unlike_sites_e": {"F1": -0.77, "F2": -0.75, "F3": -0.74, "F4": -0.72}, "mean_basin_volumes_Å3": {"Ag": 17.3, "In": 11.0, "F": 13.3}}, "ground_state": {"method": "r²SCAN", "program": "our DFT code", "energy_above_hull_meV_per_atom": 48, "magnetic_order": "none"}, "notes_on_the_results": {"notes": ["The remaining notes are on the crystal's structure and ground state.", "The crystal's relaxation moved far from the starting structure."]}, "run_times": {"this_property": ["Our DFT code, r²SCAN single point with Bader charges (12 atoms, 224 k-points): 12 s on 16 vCPUs (AMD EPYC)."]}}